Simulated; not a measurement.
{"formula": "C4H12CaO10", "space_group": "P-1", "property": "point defect", "of": {"defect": "N on O's site", "site": ["O", "2i", 0.1834, 0.5222, 0.4091]}, "method": {"name": "HSE06 supercell at one k-point, with the atoms held where r²SCAN+rVV10 left them after a search in PBEsol, and corrected for its size", "program": "VASP 6.6.1, with our DFT code for the band gap and the permittivities, and pydefect 0.10.1 for the correction"}, "notes": ["Only the nearest neighbours are listed, so longer bonds may be left out.", "The remaining notes are on the crystal's structure and ground state.", "The gap in r²SCAN+rVV10 is typically 20 to 30% too narrow, by our tests."], "caution": "Some of these results are doubtful; see the notes after them.", "structure": {"cell": {"a": 6.097, "b": 8.205, "c": 10.229, "alpha": 94.67, "beta": 105.09, "gamma": 108.43}, "sites": [["Ca", "2i", 0.1491, 0.3026, 0.2263], ["H", "2i", 0.0217, 0.2542, 0.7937], ["H", "2i", 0.1827, 0.5112, 0.9313], ["H", "2i", 0.1804, 0.9419, 0.045], ["H", "2i", 0.2122, 0.8629, 0.6338], ["H", "2i", 0.2542, 0.7834, 0.0328], ["H", "2i", 0.2306, 0.0195, 0.4097], ["H", "2i", 0.2825, 1.008, 0.7668], ["H", "2i", 0.2636, 0.2613, 0.6283], ["H", "2i", 0.3315, 0.5265, 0.5684], ["H", "2i", 0.3881, 0.1937, 0.0352], ["H", "2i", 0.4726, 0.1715, 0.4435], ["H", "2i", 0.5122, 0.1589, 0.178], ["C", "2i", 0.0778, 0.369, 0.746], ["C", "2i", 0.1222, 0.6522, 0.3856], ["C", "2i", 0.3108, 0.3745, 0.7087], ["C", "2i", 0.488, 0.3566, 0.837], ["O", "2i", 0.1113, 0.8168, 0.004], ["O", "2i", 0.1185, 0.5232, 0.8348], ["O", "2i", 0.1834, 0.5222, 0.4091], ["O", "2i", 0.2168, 0.8818, 0.7303], ["O", "2i", 0.2129, 0.7997, 0.4636], ["O", "2i", 0.2978, 0.1417, 0.4013], ["O", "2i", 0.3272, 0.5137, 0.1003], ["O", "2i", 0.3541, 0.152, 0.1175], ["O", "2i", 0.416, 0.5319, 0.6668], ["O", "2i", 0.4336, 0.2099, 0.8752]], "relaxed_in": "r²SCAN+rVV10", "starting_structure": "a measured one from the Crystallography Open Database"}, "values": {"host_band_gap_eV": 6.14, "stable_charges": [1, -1], "further_charges_may_be_stable": true, "transition_levels": [{"charges": "+1/-1", "above_valence_band_eV": 2.47, "below_conduction_band_eV": 3.66}]}, "ground_state": {"method": "r²SCAN+rVV10", "program": "our DFT code", "energy_above_hull_meV_per_atom": 71, "magnetic_order": "none"}, "notes_on_the_results": {"notes": ["Charges from +1 to −1 were calculated, in a supercell of 108 atoms whose images lie 8.5 Å apart. There, at one mean-value k-point, away from Γ, VASP relaxed eleven defect structures with PBEsol, and then, with r²SCAN+rVV10, the best at each charge that the defect held. A relaxation stops, often at its first step in the second functional, once it is predicted to gain under 4 meV more in the first or 8 meV in the second, and that gain is counted. One that runs out of steps may have up to 50 meV left. The size correction (after Kumagai and Oba) uses a static permittivity of 4.1 to 4.8 by axis. Of three sites it is on the one that is lowest at a charge of −1, by 0.32 and 0.92 eV in PBEsol. Its other charges were started only there, and on another site its levels may differ. Of the ten sites that O has, only three were calculated.", "VASP then ran HSE06 on three of the defect's structures and on the perfect cell, with the atoms held. Those are the states that were stable in r²SCAN or might become so, and the hybrid hasn't tested any other charge. The valence-band top is the perfect cell's highest level, moved by r²SCAN's step from its k-point to the true top, and the gap of 6.1 eV is HSE06's by our DFT code.", "As the Fermi level rises through the gap, the defect's charge goes from +1 to −1. (+1/−1) lies 2.47 eV above the valence-band top and 3.66 eV below the conduction-band bottom. It takes more than one electron at once, but there the charge 0 lies 0.01 eV higher, so near that a negative U isn't shown.", "Counting from the valence-band top, the study from r²SCAN+rVV10's energies, in the same gap, has (+1/−1) at 2.43 eV.", "At a charge of −1, it has 1 H at 1.05 Å and 1 C at 1.29 Å, where O had 1 C at 1.26 Å. At a charge of +1, it has 1 C at 1.19 Å, where O had 1 C at 1.26 Å, and one H atom has moved 0.9 Å away from the defect's site.", "At a charge of 0, HSE06 leaves a force of 1.0 eV/Å, net of any in the perfect cell, on an atom of a localised state that misses being stable by 0.01 eV, so that state might gain up to some tenths of an eV by relaxing.", "HSE06 often makes so wide a gap too narrow, by a few tenths of an eV or, in the widest, by over 2 eV, so levels may lie further from one edge or both than is given, and one just inside the true gap may be missed.", "The remaining notes are on the crystal's structure and ground state.", "Its volume ends 5% smaller than in the measured structure from which it began. The calculation leaves out thermal and zero-point expansion."], "on_the_method": {"known_error": "Only two deep acceptors' levels were checked, which were 0.06 and 0.13 eV deeper than measured."}}, "run_times": {"this_property": ["Our DFT code, r²SCAN single point, 2 runs (54 atoms): 11 s (24 k-points) and 20 s (90 k-points) on 16 vCPUs (AMD EPYC).", "Our DFT code, r²SCAN single point with band energies, 3 runs (54 atoms, 24 k-points): from 12 s (bands at 15 k-points) to 31 s (bands at 114 k-points) on 16 vCPUs (AMD EPYC), summing to 57 s.", "Our DFT code, HSE06 single point with band energies (54 atoms, 12 k-points, bands at 2 k-points): 2.6 min on 16 vCPUs (AMD EPYC).", "Our DFT code, r²SCAN single point with band energies (54 atoms, 60 k-points, bands at 4 k-points): 13 s on 16 vCPUs (AMD EPYC).", "Our DFT code, r²SCAN DFPT Γ-point phonons, permittivity and Born charges with their ground state (54 atoms, 24 k-points, further k-points of its own for the field's response): 2.2 min on 16 vCPUs (AMD EPYC).", "pydefect, finite-size charge corrections, 12 runs: 2 to 3 s each on 4 vCPUs, summing to 29 s.", "Its runs, timed or not, include those on the perfect crystal, and the semilocal search for the defect's structures."]}}